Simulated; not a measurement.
{"formula": "ZnV2O6", "space_group": "C2/m", "property": "a calculation that gave no result", "of": {"calculation": "band gap's change with temperature"}, "method": {"name": "the non-adiabatic theory of Allen, Heine and Cardona, with r²SCAN's electrons and harmonic phonons from displaced atoms in a supercell", "program": "VASP 6.6.1, and our DFT code for the ground state and the response to a field"}, "notes": ["The remaining notes are on the crystal's structure and ground state.", "A measured crystal that otherwise matches it is reported with a distortion to a lower symmetry, which the calculated one lacks.", "In our tests on thirteen oxides of pentavalent V, the gap in r²SCAN was from 13% narrower than the measured one to 30% wider, and more often wider."], "structure": {"cell": {"a": 9.265, "b": 3.478, "c": 6.633, "beta": 110.35}, "sites": [["Zn", "2a", 0, 0, 0], ["V", "4i", 0.1958, 0, 0.6607], ["O", "4i", 0.0379, 0, 0.7276], ["O", "4i", 0.3059, 0, 0.4325], ["O", "4i", 0.3458, 0, 0.8888]], "relaxed_in": "r²SCAN", "starting_structure": "a measured one from the Crystallography Open Database"}, "ground_state": {"method": "r²SCAN", "program": "our DFT code", "energy_above_hull_meV_per_atom": 4, "magnetic_order": "none"}, "notes_on_the_results": {"notes": ["In VASP's runs for the vibrations, its electrons didn't reach self-consistency within our tolerance and number of steps.", "The remaining notes are on the crystal's structure and ground state.", "The crystal's relaxation began in space group C2 with 9 atoms in the primitive cell, and ended within 0.03 Å of the higher symmetry of space group C2/m."]}, "run_times": {"this_calculation": ["Our DFT code, r²SCAN single point (9 atoms, 144 k-points): 9 s on 4 vCPUs (Intel Xeon).", "Our DFT code, r²SCAN DFPT permittivity and Born charges with their ground state (9 atoms, 144 k-points, 576-point k-mesh for the field's response in a reduced basis): 3.4 min on 16 vCPUs (AMD EPYC).", "The learned potential PET-OMAD, relaxation and elastic constants (9 atoms): 11 s on 4 vCPUs (Intel Xeon).", "The learned potential PET-MAD, relaxation, and quasi-harmonic phonons in supercells (9-atom unit cell): 1.8 min on 4 vCPUs (Intel Xeon)."]}}